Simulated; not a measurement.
{"formula": "Sc4GaAl3", "space_group": "R-3m", "property": "Bader charges", "method": {"name": "r²SCAN, with Bader's analysis of the density", "program": "our DFT code", "known_error": "In our tests on over 100 crystals, our DFT code's and VASP's mean charges of an element differed by 0.01 e in the median, and by about 0.3 e at most, in perchlorates, where our DFT code's match a calculation with all the electrons."}, "notes": ["Sites are numbered by element in the order of the structure's list, and are given only where an element's atoms differ by 0.05 e or more.", "A Bader charge is not an oxidation state: in a salt it's usually smaller, and in an alloy it also counts how the atoms share the space.", "Our own script averages the atoms' charges, and gives any maximum of the density on a bond between two like atoms of a non-metal or metalloid to those atoms.", "Electrons between the atoms, as in an electride, count as an atom's unless the density has a maximum there."], "structure": {"cell": {"a": 4.757, "c": 23.302}, "sites": [["Sc", "6c", 0, 0, 0.1232], ["Sc", "6c", 0, 0, 0.3733], ["Ga", "3a", 0, 0, 0], ["Al", "3b", 0, 0, 0.5], ["Al", "6c", 0, 0, 0.2476]], "relaxed_in": "r²SCAN", "starting_structure": "a calculated one from the Alexandria database"}, "values": {"mean_charges_e": {"Sc": 1.3, "Ga": -1.5, "Al": -1.23}, "charges_of_unlike_sites_e": {"Al1": -1.15, "Al2": -1.27}, "mean_basin_volumes_Å3": {"Sc": 12.5, "Ga": 25.8, "Al": 25.4}}, "ground_state": {"method": "r²SCAN", "program": "our DFT code", "energy_above_hull_meV_per_atom": 34, "magnetic_order": "none"}, "run_times": {"this_property": ["Our DFT code, r²SCAN single point with Bader charges (8 atoms, 784 k-points): 19 s on 4 vCPUs (AMD EPYC)."]}}